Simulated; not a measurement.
{"formula": "Zr2TiPd4Sb4", "space_group": "I-42m", "property": "piezoelectric response", "method": {"name": "r²SCAN, from the Berry phases and stresses of strained cells, the Born charges and the vibrations at Γ, at 0 K", "program": "dft", "known_error": "In our tests of r²SCAN on three crystals like wurtzite, d₃₃ was 2 to 20% from the measured one, and a soft crystal's coefficients, or those whose electrons' and atoms' parts largely cancel, can be much further off."}, "notes": ["The coefficients are the independent ones of one domain, in Voigt's notation, with x along a and y in the plane of a and b. e is for a held strain, and d for a free crystal. Both change sign in the inverted crystal.", "The values leave out spin–orbit coupling."], "caution": "Some of these results are doubtful; see the notes after them.", "structure": {"cell": {"a": 6.287, "c": 12.426}, "sites": [["Zr", "4d", 0, 0.5, 0.25], ["Ti", "2a", 0, 0, 0], ["Pd", "8i", 0.2336, 0.2336, 0.1255], ["Sb", "4c", 0, 0.5, 0], ["Sb", "4e", 0, 0, 0.2634]], "relaxed_in": "r²SCAN", "starting_structure": "a calculated one from the Open Quantum Materials Database"}, "values": {"largest_longitudinal_e_C_per_m2": 0.0, "largest_longitudinal_d_pC_per_N": 0.0, "largest_shear_d_pC_per_N": 0.3, "size_of_hydrostatic_d_pC_per_N": 0.0, "largest_longitudinal_g_mV_m_per_N": 0.1, "largest_thickness_coupling_k2_percent": 0.0, "largest_shear_thickness_coupling_k2_percent": 0.0, "largest_clamped_film_e31f_C_per_m2": 0.02, "largest_harvesting_figure_GPa": 0.0, "e_C_per_m2": {"e14": -0.01, "e36": 0.02}, "d_pC_per_N": {"d14": -0.2, "d36": 0.3}, "elastic_constants_GPa": {"C11": 159, "C12": 91.1, "C13": 88.8, "C33": 164, "C44": 49.6, "C66": 57.1}}, "ground_state": {"method": "r²SCAN", "program": "dft", "energy_above_hull_meV_per_atom": 6, "magnetic_order": "none"}, "notes_on_the_results": {"notes": ["The longitudinal e is largest in size along (x, y, z) = (0.58, 0.58, 0.58), at 0.00 C/m². Of that, −0.04 comes from the electrons with the atoms held, and +0.04 from the atoms' shifts.", "A plate's most nearly longitudinal thickness vibration has a coupling k² of under 0.1%, however the plate is cut. A shear thickness vibration's k² is under 0.1% in any cut.", "In a film that its substrate holds in the plane, the transverse coefficient e₃₁,f, which is the charge on its faces for a stretch in the plane, is up to 0.02 C/m² in size, with the film's normal along c. The harvesting figure e₃₁,f²/ε is under 0.1 GPa.", "In size, the largest longitudinal d is 0.0 pC/N, along (x, y, z) = (0.58, 0.58, 0.58). The largest voltage coefficient g of a plate with electrodes on its faces, which is d over the free crystal's permittivity, both along its normal, is 0.1 mV m/N, along (x, y, z) = (0.58, 0.58, 0.58). The largest shear coefficient of any cut is 0.3 pC/N in size, with the field along c, and the shear in the plane normal to the field. The crystal isn't polar, so an equal pressure on all sides gives no polarisation.", "No total e here reaches 0.1 C/m², and two programs' values can differ by 0.02 C/m², so e and the figures that follow from it are rough.", "The remaining notes are on the crystal's structure and ground state.", "Without spin–orbit coupling, a narrow gap in r²SCAN of a compound of Sb, Te, Hg or Tl can be too wide as well as too narrow."]}, "run_times": {"this_property": ["r²SCAN DFPT Γ-point phonons, permittivity and Born charges with their ground state (11 atoms, 5×5×5 k-mesh, further k-points of its own for the field's response): 79 s on 16 vCPUs (AMD EPYC).", "r²SCAN single point with Berry-phase polarisation, 3 runs (11 atoms, 7×7×7 k-mesh): 37 to 51 s each on 4 vCPUs (AMD EPYC), summing to 2.2 min.", "r²SCAN single point with Berry-phase polarisation, 2 runs (11 atoms, 7×7×7 k-mesh): 24 to 33 s each on 16 vCPUs (AMD EPYC).", "Together these used 45 vCPU-minutes."]}}